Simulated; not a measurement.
{"formula": "LaSbOSe2", "space_group": "P4/nmm", "property": "electric field gradients and quadrupole couplings", "method": {"name": "r²SCAN+rVV10", "program": "dft", "known_error": "These runs use's own PAW data, which differ from the ground state's."}, "notes": ["The gradients are for atoms at rest. Vzz is the tensor's principal value of largest size. A coupling is the size of eQVzz/h, for the isotope's tabulated quadrupole moment Q (Stone, IAEA, INDC(NDS)-0833, 2021). A site's number counts its element's sites in the structure's order.", "Spin–orbit coupling is left out, which can move the gradients at and beside Sb. In our tests it moved some heavy elements' by next to nothing, and Bi's in Bi₂Se₃ by over half.", "The remaining notes are on the crystal's structure and ground state.", "The ground state's two gaps alone don't show whether spin–orbit coupling has inverted the bands."], "caution": "Some of these results are doubtful; see the notes after them.", "values": {"sites": {"La": {"Vzz_1e21_V_per_m2": 10.3, "asymmetry": 0.0, "isotope": "139La", "quadrupole_coupling_size_MHz": 51.4, "highest_NQR_line_MHz": 11.0}, "Sb": {"Vzz_1e21_V_per_m2": -17.7, "asymmetry": 0.0, "Vzz_axis": "along c (towards a neighbouring Se)", "isotope": "121Sb", "quadrupole_coupling_size_MHz": 233, "highest_NQR_line_MHz": 69.8}, "O": {"Vzz_1e21_V_per_m2": 0.92, "asymmetry": 0.0, "isotope": "17O", "quadrupole_coupling_size_MHz": 0.572, "highest_NQR_line_MHz": 0.171}, "Se1": {"Vzz_1e21_V_per_m2": -34.0, "asymmetry": 0.0}, "Se2": {"Vzz_1e21_V_per_m2": 29.5, "asymmetry": 0.0}}}, "structure": {"origin_choice": 2, "cell": {"a": 4.074, "c": 14.41}, "sites": [["La", "2c", 0.25, 0.25, 0.0857], ["Sb", "2c", 0.25, 0.25, 0.632], ["O", "2a", 0.75, 0.25, 0], ["Se", "2c", 0.25, 0.25, 0.3903], ["Se", "2c", 0.25, 0.25, 0.8077]], "relaxed_in": "r²SCAN+rVV10", "starting_structure": "a calculated one, made by putting other elements into a structure from the Materials Project or the Crystallography Open Database and relaxing it with the learned potential PET-OMat"}, "ground_state": {"method": "r²SCAN+rVV10", "program": "dft", "energy_above_hull_meV_per_atom": 0, "magnetic_order": "none"}, "notes_on_the_results": {"notes": ["By Löwdin's projections in the DFT code, Sb's p orbital along the axis of Vzz holds 0.87 electrons, and the two across it 0.82 each on average. These counts move charge from anions to cations, so they compare only between sites with like neighbours, and to about 0.03 electron. In our tests an imbalance of under 0.2 electron followed the gradient poorly.", "At La, O, Se1 and Se2, a coarser mesh of k-points may change the gradient by up to a quarter, or by 0.04 × 10²¹ V/m² where it is small.", "The remaining notes are on the crystal's structure and ground state.", "The ground state's bands, in r²SCAN+rVV10, touch or overlap only slightly, and that functional can close a real gap."]}, "run_times": {"this_property": ["r²SCAN+rVV10 single point with electric field gradients (10 atoms, 1,568 k-points): 2.6 min on 4 vCPUs (Intel Xeon).", "r²SCAN+rVV10 single point with electric field gradients on a coarser k-mesh as a check (10 atoms, 726 k-points): 38 s on 4 vCPUs (Intel Xeon).", "r²SCAN+rVV10 single point (10 atoms, 243 k-points): 21 s on 4 vCPUs (AMD EPYC).", "Together these used 14 vCPU-minutes."]}}